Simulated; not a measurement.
{"formula": "C14H4N4O2S2", "space_group": "P2_1/c", "property": "band gap", "method": {"name": "HSE06, without phonons or spin–orbit coupling, but for the values that name the coupling", "program": "dft", "known_error": ""}, "notes": ["Coordinates of k are in the reciprocal axes of the conventional cell."], "structure": {"cell": {"a": 3.691, "b": 9.544, "c": 16.48, "beta": 100.08}, "sites": [["C", "4e", 0.0429, 0.1377, 0.4652], ["C", "4e", 0.0769, 0.229, 0.9286], ["C", "4e", 0.102, 0.7039, 0.6552], ["C", "4e", 0.1601, 0.5361, 0.0837], ["C", "4e", 0.2119, 0.107, 0.5511], ["C", "4e", 0.3073, 0.6906, 0.2022], ["C", "4e", 0.3307, 0.5627, 0.166], ["H", "4e", 0.4406, 0.7122, 0.2651], ["H", "4e", 0.4878, 0.0209, 0.6998], ["O", "4e", 0.393, 0.1942, 0.5952], ["N", "4e", 0.0494, 0.5729, 0.681], ["N", "4e", 0.263, 0.1164, 0.9628], ["S", "4e", 0.2027, 0.5066, 0.3946]], "relaxed_in": "r²SCAN+rVV10", "starting_structure": "a measured one from the Crystallography Open Database"}, "values": {"band_gap_eV": 2.11, "gap_type": "indirect", "valence_top_at": "Γ", "conduction_bottom_at": "zone-boundary point k = (0, 0.5, 0)", "least_direct_gap_eV": 2.15, "least_direct_gap_at": "Γ", "band_gap_with_spin_orbit_eV": 2.11}, "ground_state": {"method": "r²SCAN+rVV10", "program": "dft", "energy_above_hull_meV_per_atom": 292, "band_gap_eV": 1.55, "magnetic_order": "none"}, "notes_on_the_results": {"notes": ["Spin–orbit coupling doesn't change the gap in r²SCAN on this structure, and so is taken not to change HSE06's."]}, "run_times": {"this_property": ["HSE06 single point with band energies (52 atoms, 24 k-points, bands at 5 k-points): 43 s on 32 vCPUs (Intel Xeon).", "r²SCAN single point, 2 runs (52 atoms): 9 s (20 k-points) and 19 s (72 k-points) on 16 vCPUs (Intel Xeon).", "r²SCAN single point with band energies, 3 runs (52 atoms, 20 k-points): from 6 s (bands at 9 k-points) to 17 s (bands at 21 k-points) on 16 vCPUs (AMD EPYC), summing to 38 s.", "r²SCAN+SOC single point with band energies (52 atoms, 20 k-points, with a search for the band edges over many further k-points): 13 s on 16 vCPUs (AMD EPYC).", "Together these used 44 vCPU-minutes.", "Of these, the runs added for a study of the band edges with spin–orbit coupling (methods run: r²SCAN, r²SCAN+SOC) used 21 vCPU-minutes.", "A calculation may also rest on runs that weren't added for it."]}}